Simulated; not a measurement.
{"title": "Ligand's removal by adsorbed hydrogen, on bare Cu(111): first HCl dissociates at a bond to H; and in this step the two parts join again and leave", "sort": "ligand's removal by adsorbed hydrogen", "process": "Steps of this sort occur in the reducing step of a metal's deposition. These molecules and this surface are one of many combinations that were calculated for comparison, and need not be a working process.", "equation": "Cl* + H* → HCl", "notation": "A star marks what is bound to the surface.", "surface": "bare Cu(111), carrying the product of HCl → Cl* + H*", "molecules": ["HCl, hydrogen chloride"], "series": [{"series": "on several surfaces: first HCl dissociates at a bond to H; and in this step the two parts join again and leave", "what_changes": "the surface", "here": "bare Cu(111)"}, {"series": "on bare Cu(111): first HL dissociates at a bond to H; and in this step the two parts join again and leave", "what_changes": "the ligand L", "here": "Cl"}], "method": {"slab": "The slab was cut from the bulk crystal, with 4 atomic layers. The lowest 2 are held at the bulk's places. The cell has r²SCAN+rVV10's own lattice constants. For this record DFT relaxed all but the 32 held atoms of the slab's 66 (Cu₆₄HCl), in a periodic cell of 10.07 by 10.07 Å at 120° (0.88 nm²) that is 22.5 Å high.", "dft": "Plane-wave PAW DFT in our DFT code, with a cutoff of 510 eV (around which the plane waves fade out), a 4×4 mesh of k-points shifted from Γ by 0.5 and 0.5 of a step, Gaussian smearing of 0.2 eV and a dipole correction. Each gas is one molecule in a box, at the same cutoff. Structures were converged on r²SCAN+rVV10's own forces, to 0.03 eV/Å unless a doubt says otherwise, by our optimiser, in which a learned potential only chooses the next point. Each energy is then a single point with a search for lower electronic states, magnetic ones included. The values in rev-vdW-DF2 and RPBE are such single points on r²SCAN+rVV10's structures, and not those methods' own minima or saddles. RPBE has no dispersion term, so can put a state that dispersion binds, as it does a large adsorbed molecule, far too high.", "search": "Paths were searched with the potential PET-MAD (PET-MAD-S 1.6, learned from r²SCAN without spin), with D3(BJ) added. From 1 choice of reacting atoms it relaxed 189 poses with the bonds half made, tried to climb from 1 of them to saddles, and drove the bonds from 20 other starts, and found 20 paths, repeats included. A second learned potential made 116 further searches for saddles. 6 of the lowest paths were then tried in DFT. The record gives one that runs downhill from the gas if there is one, and otherwise the lowest, preferring those without side reactions. Each saddle has a negative curvature in DFT, and was followed down on both sides. A lower path, or another reaction altogether, may exist.", "zero_point_terms": "They are harmonic, from the vibrations of 8 atoms at and around the reacting bonds, with all the others held. Each is for r²SCAN+rVV10's own states, and needn't suit a method whose value is between others.", "warnings": "The optimiser's points go through the program's interface for dynamics, which can warn of a trajectory's energy whenever the search jumps to an unrelated structure. A real change of electronic state at a given structure shows against its single point, and is then listed as a doubt."}, "known_errors": ["Too few measurements were found to check this sort of step. Against the barrier to H₂'s desorption from Cu(111), derived from experiments, r²SCAN+rVV10 was 0.10 eV too high (11% of its size). On the same structures the error was 0.01 eV (1%) in rev-vdW-DF2, 0.01 eV (1%) in RPBE.", "In 97 random steps of this kind, searched with one potential, a second search with twice the tries found a path more than 0.1 eV lower, or one with no barrier, in 16, where barriers averaged 0.9 eV. Three slower ones hadn't ended, and neither search can find a mechanism that wasn't among its routes.", "On our structures, mostly of non-metals, VASP's single points repeated 133 of r²SCAN+rVV10's barriers to 0.008 eV on average (1% of their mean size), and 159 reaction energies to 0.012 eV (1%). A finer k-mesh moved such values by under 0.01 eV on average (under 1%), and by 0.17 eV at most.", "Energies are electronic ones, extrapolated to no smearing, with no zero-point, thermal or entropy terms and no spin–orbit coupling. They hold for this slab and coverage, and the slab's size wasn't varied for this case."], "reacting_bonds": {"site_and_mechanism": "from neighbouring sites", "bonds_to_form": ["H66–Cl65"], "bonds_free_to_break_or_stay": ["H66–Cu60", "H66–Cu61", "H66–Cu64", "Cl65–Cu54", "Cl65–Cu55", "Cl65–Cu59"]}, "outcome": "One saddle was found on the path. The path's largest rise is from the surface before the step to the products apart.", "values": [{"quantity": "barrier", "definition": "The energy of the saddle less that of the surface before the step.", "eV": {"r²SCAN+rVV10": 1.57, "rev-vdW-DF2": 1.29, "RPBE": 1.14}, "agreement": "The slab's 2 methods with dispersion span 0.28 eV, or 18% of r²SCAN+rVV10's value.", "zero_point_term_to_add_eV": {"r²SCAN+rVV10": -0.11}}, {"quantity": "reverse barrier", "definition": "The energy of the saddle less that of the path's end.", "eV": {"r²SCAN+rVV10": 0.14, "rev-vdW-DF2": 0.23, "RPBE": 0.41}, "agreement": "The slab's 2 methods with dispersion span 0.09 eV, or 64% of r²SCAN+rVV10's value.", "zero_point_term_to_add_eV": {"r²SCAN+rVV10": -0.1}}, {"quantity": "largest rise", "definition": "Each method's own largest rise from one state to a later one, between the reactants and the products, among the states that it calculated. In r²SCAN+rVV10 it's from the surface before the step to the products apart.", "eV": {"r²SCAN+rVV10": 1.67, "rev-vdW-DF2": 1.29, "RPBE": 1.14}, "agreement": "The slab's 2 methods with dispersion span 0.38 eV, or 23% of r²SCAN+rVV10's value.", "zero_point_term_to_add_eV": {"r²SCAN+rVV10": -0.01}}, {"quantity": "reaction energy", "definition": "The energy of the products apart less that of the surface before the step. It's negative where the step releases energy. The surface after was relaxed from this path's end, and may not be in its lowest form.", "eV": {"r²SCAN+rVV10": 1.67, "rev-vdW-DF2": 1.23, "RPBE": 0.61}, "agreement": "The slab's 2 methods with dispersion agree on the sign, and span 0.44 eV, or 26% of r²SCAN+rVV10's value. RPBE, without dispersion, has the same sign as r²SCAN+rVV10.", "zero_point_term_to_add_eV": {"r²SCAN+rVV10": -0.01}}, {"quantity": "reaction energy before anything leaves", "definition": "The energy of the path's end less that of the surface before the step.", "eV": {"r²SCAN+rVV10": 1.43, "rev-vdW-DF2": 1.06, "RPBE": 0.73}, "agreement": "The slab's 2 methods with dispersion agree on the sign, and span 0.37 eV, or 26% of r²SCAN+rVV10's value. RPBE, without dispersion, has the same sign as r²SCAN+rVV10.", "zero_point_term_to_add_eV": {"r²SCAN+rVV10": -0.01}}, {"quantity": "desorption energy of what leaves", "definition": "The energy of the products apart less that of the path's end. It includes the surface's relaxation afterwards, and no barrier to it was searched for.", "eV": {"r²SCAN+rVV10": 0.24, "rev-vdW-DF2": 0.17, "RPBE": -0.12}, "agreement": "The slab's 2 methods with dispersion agree on the sign, and span 0.07 eV, or 29% of r²SCAN+rVV10's value. RPBE, without dispersion, has the opposite sign to r²SCAN+rVV10.", "zero_point_term_to_add_eV": {"r²SCAN+rVV10": 0.0}}], "rate_constants": {"about": "log₁₀ of rates in s⁻¹ over one saddle at one site, by harmonic transition-state theory. Each takes its method's energies, and r²SCAN+rVV10's quantum vibrations of the atoms that the zero-point terms cover, with those under 50 cm⁻¹ raised to that. The spread is that of the methods with dispersion. It isn't the whole error, since tunnelling, other paths, anharmonic motion and the other atoms' entropy are left out. None is given where a barrier is too low for the theory, or from a molecule that the method binds by under 3kT. They haven't been checked against measurements, and aren't rates of growth or etching.", "tables": [{"of": "From the surface before the step over the saddle. The products lie above this saddle, so the whole step can be far slower.", "rates": [{"celsius": 100, "log10_per_second": {"r²SCAN+rVV10": -6.3, "rev-vdW-DF2": -2.6, "RPBE": -0.6}, "spread_in_decades": 3.7}, {"celsius": 200, "log10_per_second": {"r²SCAN+rVV10": -2.0, "rev-vdW-DF2": 0.9, "RPBE": 2.5}, "spread_in_decades": 2.9}, {"celsius": 300, "log10_per_second": {"r²SCAN+rVV10": 0.8, "rev-vdW-DF2": 3.2, "RPBE": 4.5}, "spread_in_decades": 2.4}, {"celsius": 400, "log10_per_second": {"r²SCAN+rVV10": 2.8, "rev-vdW-DF2": 4.8, "RPBE": 6.0}, "spread_in_decades": 2.0}]}, {"of": "Backwards from the path's end over the saddle. The molecule can desorb instead, so this doesn't rank gases by how readily they react.", "rates": [{"celsius": 100, "log10_per_second": {"r²SCAN+rVV10": 11.3, "rev-vdW-DF2": 10.1, "RPBE": null}, "spread_in_decades": 1.2}, {"celsius": 200, "log10_per_second": {"r²SCAN+rVV10": 11.4, "rev-vdW-DF2": 10.4, "RPBE": null}, "spread_in_decades": 1.0}, {"celsius": 300, "log10_per_second": {"r²SCAN+rVV10": 11.4, "rev-vdW-DF2": 10.7, "RPBE": null}, "spread_in_decades": 0.7}, {"celsius": 400, "log10_per_second": {"r²SCAN+rVV10": 11.5, "rev-vdW-DF2": null, "RPBE": null}}]}]}, "notes": ["A separate search over sites and conformers found no product of this equation alone that lies more than 0.05 eV below this path's."], "states": {"about": "All of these are r²SCAN+rVV10's, unless a key names another method. An atom's number is its place in the cell, and a bonded neighbour is any atom within about 1.3 times the sum of the covalent radii, which at a saddle can be a mere contact. Energies count from the surface before the step, with any arriving gas far away. An imaginary wavenumber is from DFT's curvature along a direction that the optimiser's model gave, so its size is a lower limit. Stiff vibrations are the harmonic ones above 1300 cm⁻¹, of the atoms around the reacting bonds alone. Where a molecule has no bound empty level, its LUMO is a state of its box. A d band's centre is taken from 10 eV below the Fermi level to 5 eV above. The dipole is the whole cell's, and is positive where its positive end is on top.", "in_order": [{"state": "the surface before the step", "is": "a minimum", "energy_eV": 0.0, "lengths_Å": {"H66–Cl65": 3.93, "H66–Cu60": 1.73, "H66–Cu61": 1.73, "H66–Cu64": 1.73, "Cl65–Cu54": 2.37, "Cl65–Cu55": 2.35, "Cl65–Cu59": 2.36}, "bonded_neighbours_Å": {"Cu54": "Cl65 2.37, 9 Cu at 2.47 to 2.61", "Cu55": "Cl65 2.35, 9 Cu at 2.48 to 2.62", "Cu59": "Cl65 2.36, 9 Cu at 2.48 to 2.62", "Cu60": "H66 1.73, 9 Cu at 2.47 to 2.58", "Cu61": "H66 1.73, 9 Cu at 2.47 to 2.57", "Cu64": "H66 1.73, 9 Cu at 2.50 to 2.56", "Cl65": "Cu55 2.35, Cu59 2.36, Cu54 2.37", "H66": "Cu64 1.73, Cu60 1.73, Cu61 1.73"}, "bader_charges_e": {"Cu54": 0.14, "Cu55": 0.14, "Cu59": 0.14, "Cu60": 0.1, "Cu61": 0.09, "Cu64": 0.09, "Cl65": -0.55, "H66": -0.3}, "work_function_eV": 5.0, "d_band_centres_from_the_fermi_level_eV": {"Cu54": -2.78, "Cu55": -2.79, "Cu59": -2.74, "Cu60": -2.87, "Cu61": -2.86, "Cu64": -2.86}, "dipole_e_Å": -0.03}, {"state": "the path's start", "is": "a minimum", "energy_eV": 0.02, "lengths_Å": {"H66–Cl65": 3.29, "H66–Cu60": 1.71, "H66–Cu61": 3.0, "H66–Cu64": 1.71, "Cl65–Cu54": 2.34, "Cl65–Cu55": 3.59, "Cl65–Cu59": 2.43}, "other_bonds_since_the_reactants": "Cu58–Cl65 and Cu59–H66 formed"}, {"state": "the saddle", "is": "a saddle", "energy_eV": 1.57, "lengths_Å": {"H66–Cl65": 1.57, "H66–Cu60": 1.92, "H66–Cu61": 3.12, "H66–Cu64": 1.92, "Cl65–Cu54": 3.87, "Cl65–Cu55": 3.58, "Cl65–Cu59": 2.45}, "angles_deg": {"Cu60–H66–Cl65": 137, "Cu61–H66–Cl65": 156, "Cu64–H66–Cl65": 138, "Cu54–Cl65–H66": 89, "Cu55–Cl65–H66": 65, "Cu59–Cl65–H66": 54}, "imaginary_wavenumber_per_cm": 697, "bonded_neighbours_Å": {"Cu54": "9 Cu at 2.49 to 2.54", "Cu55": "9 Cu at 2.48 to 2.57", "Cu59": "Cl65 2.45, 9 Cu at 2.52 to 2.56", "Cu60": "9 Cu at 2.50 to 2.57", "Cu61": "9 Cu at 2.50 to 2.52", "Cu64": "9 Cu at 2.50 to 2.57", "Cl65": "H66 1.57, Cu59 2.45", "H66": "Cl65 1.57"}, "bader_charges_e": {"Cu54": -0.01, "Cu55": 0.0, "Cu59": 0.15, "Cu60": 0.01, "Cu61": -0.01, "Cu64": 0.01, "Cl65": -0.42, "H66": 0.1}, "work_function_eV": 5.16, "dipole_e_Å": -0.11}, {"state": "the path's end", "is": "a minimum", "energy_eV": 1.43, "lengths_Å": {"H66–Cl65": 1.3, "H66–Cu60": 2.64, "H66–Cu61": 3.7, "H66–Cu64": 2.63, "Cl65–Cu54": 4.32, "Cl65–Cu55": 4.06, "Cl65–Cu59": 3.17}, "stiff_vibrations_per_cm": [2587], "bonded_neighbours_Å": {"Cu54": "9 Cu at 2.50 to 2.52", "Cu55": "9 Cu at 2.50 to 2.53", "Cu59": "9 Cu at 2.50 to 2.52", "Cu60": "9 Cu at 2.50 to 2.53", "Cu61": "9 Cu at 2.50 to 2.52", "Cu64": "9 Cu at 2.50 to 2.52", "Cl65": "H66 1.30", "H66": "Cl65 1.30"}, "bader_charges_e": {"Cu54": -0.02, "Cu55": -0.01, "Cu59": 0.01, "Cu60": -0.04, "Cu61": -0.03, "Cu64": -0.04, "Cl65": -0.33, "H66": 0.27}, "work_function_eV": 5.12, "dipole_e_Å": -0.09}, {"state": "the surface after the step", "is": "a minimum", "bonded_neighbours_Å": {"Cu54": "9 Cu at 2.50 to 2.52", "Cu55": "9 Cu at 2.50 to 2.52", "Cu59": "9 Cu at 2.50 to 2.52", "Cu60": "9 Cu at 2.50 to 2.52", "Cu61": "9 Cu at 2.50 to 2.52", "Cu64": "9 Cu at 2.50 to 2.52"}, "bader_charges_e": {"Cu54": -0.03, "Cu55": -0.03, "Cu59": -0.03, "Cu60": -0.03, "Cu61": -0.03, "Cu64": -0.03}, "work_function_eV": 4.93, "dipole_e_Å": 0.0}, {"state": "the leaving gas", "is": "a molecule of HCl", "lengths_Å": {"H66–Cl65": 1.28}, "stiff_vibrations_per_cm": [2970], "bonded_neighbours_Å": {"Cl65": "H66 1.28", "H66": "Cl65 1.28"}, "bader_charges_e": {"Cl65": -0.29, "H66": 0.29}, "homo_lumo_gap_eV": {"r²SCAN+rVV10": 7.77}}]}, "structures": {"about": "Positions in Å of the reacting groups and the atoms that hold them, with the vacuum along +z. The slab is periodic in its plane, so two bonded atoms may be printed a cell apart. The minima and saddles are r²SCAN+rVV10's.", "the path's start": "Cu54 6.24 -0.74 12.18; Cu55 4.98 1.47 12.11; Cu58 8.85 -0.74 12.18; Cu59 7.54 1.50 12.25; Cu60 6.28 3.65 12.17; Cu61 7.54 5.84 12.12; Cu64 8.81 3.65 12.17; Cl65 7.55 -0.15 14.03; H66 7.54 3.01 13.13", "the saddle": "Cu54 6.27 -0.74 12.13; Cu55 5.00 1.45 12.12; Cu58 8.81 -0.74 12.13; Cu59 7.54 1.44 12.21; Cu60 6.29 3.67 12.14; Cu61 7.54 5.83 12.14; Cu64 8.79 3.67 12.14; Cl65 7.53 1.96 14.61; H66 7.55 3.00 13.43", "the path's end": "Cu54 6.28 -0.72 12.13; Cu55 5.02 1.46 12.13; Cu58 8.80 -0.72 12.13; Cu59 7.54 1.46 12.14; Cu60 6.28 3.65 12.13; Cu61 7.54 5.82 12.14; Cu64 8.80 3.65 12.13; Cl65 7.54 1.96 15.27; H66 7.55 2.80 14.28"}, "run_times": ["search for the lowest product with the learned potential PET-MAD and D3(BJ), 2 runs (66 atoms): 94 to 187 s each on 16 vCPUs (AMD EPYC).", "first guesses at the step's saddles with the learned potential PET-MAD and D3(BJ), 2 runs (66 atoms): 213 to 229 s each on 16 vCPUs (AMD EPYC).", "relaxations with a learned potential, and not DFT, 2 runs (64 to 66 atoms): 5 to 24 s each on one shared H100.", "checks of the proposed structures with the learned potential PET-MAD and D3(BJ), 3 runs (66 atoms): 17 to 39 s each on 8 vCPUs (AMD EPYC, Intel Xeon).", "r²SCAN+rVV10 relaxation in our DFT code, with the learned potential PET-MAD choosing the steps, 9 runs (64 to 66 atoms): 66 to 222 s each on 16 vCPUs (AMD EPYC, Intel Xeon).", "r²SCAN+rVV10 single point in our DFT code, with a search for lower electronic states, 12 runs (64 to 66 atoms): 377 to 1,652 s each on 16 vCPUs (AMD EPYC, AMD EPYC 9755, Intel Xeon).", "r²SCAN+rVV10 relaxation of a molecule in our DFT code, with the learned potential PET-MAD choosing the steps, 2 runs (2 atoms): 10 s each on 8 vCPUs (AMD EPYC).", "r²SCAN+rVV10 single point of a molecule in our DFT code, with a search for lower electronic states, 2 runs (2 atoms): 14 to 23 s each on 8 vCPUs (AMD EPYC, AMD EPYC 9755).", "search for the step's paths with the learned potential PET-MAD and D3(BJ) (66 atoms): 1,936 s on 16 vCPUs (AMD EPYC).", "searches for saddles and their ends with a learned potential, and not DFT, 3 runs (66 atoms): 2 to 47 s each on one shared H100.", "turning groups about their bonds, with no energies: 2 s on 4 vCPUs (AMD EPYC).", "r²SCAN+rVV10 search for saddles and their ends in our DFT code, with the learned potential PET-MAD choosing the steps (66 atoms): 8,178 s on 16 vCPUs (Intel Xeon).", "rev-vdW-DF2 single point of a molecule in our DFT code, with a search for lower electronic states (2 atoms): 16 s on 8 vCPUs (Intel Xeon).", "RPBE single point of a molecule in our DFT code, with a search for lower electronic states (2 atoms): 9 s on 8 vCPUs (Intel Xeon).", "rev-vdW-DF2 single point in our DFT code, with a search for lower electronic states (66 atoms): 432 s on 16 vCPUs (Intel Xeon).", "RPBE single point in our DFT code, with a search for lower electronic states (66 atoms): 234 s on 16 vCPUs (AMD EPYC).", "rev-vdW-DF2 single points on 3 structures in our DFT code, with a search for lower electronic states (66 atoms): 1,071 s on 16 vCPUs (AMD EPYC).", "RPBE single points on 3 structures in our DFT code, with a search for lower electronic states (66 atoms): 1,259 s on 16 vCPUs (AMD EPYC 9755).", "r²SCAN+rVV10 force constants by finite differences in our DFT code, 4 runs (64 to 66 atoms): 655 to 1,527 s each on 16 vCPUs (AMD EPYC).", "r²SCAN+rVV10 force constants by finite differences in our DFT code (2 atoms): 33 s on 8 vCPUs (AMD EPYC 9755)."]}